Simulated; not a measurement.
{"formula": "Ba2MnNbS6", "space_group": "R-3m", "property": "magnetic moments under pressure", "method": {"name": "r²SCAN, from cells of slightly less and more volume with the shape and atoms relaxed, at 0 K", "program": "dft", "known_error": "In our tests of r²SCAN on three strongly magnetic metals, the net moment's fall with pressure was within 12% of the measured one in two of them, but three times too small in YFe₂, and in 29 crystals whose d ln m/d ln V was 1 or more, another meta-GGA found no magnetic order in half, and typically differed by a factor of two in the rest."}, "notes": ["The remaining notes are on the crystal's structure and ground state.", "Without a U, r²SCAN can turn an insulating sulfide or selenide with moments into a metal, as r²SCAN did GaV₄S₈ in our tests, though most such metals had no gap in HSE06 either.", "r²SCAN can give a metal moments that are too large, or that the real one lacks, and can choose the wrong order."], "caution": "Some of these results are doubtful; see the notes after them.", "values": {"log_moment_slope_with_log_volume": null, "hydrostatic_bulk_modulus_GPa": null}, "structure": {"cell": {"a": 6.836, "c": 34.364}, "sites": [["Ba", "6c", 0, 0, 0.1216], ["Ba", "6c", 0, 0, 0.2928], ["Mn", "6c", 0, 0, 0.4141], ["Nb", "3a", 0, 0, 0], ["Nb", "3b", 0, 0, 0.5], ["S", "18h", 0.1664, 0.8336, 0.6255], ["S", "18h", 0.1652, 0.8348, 0.4568]], "relaxed_in": "r²SCAN", "starting_structure": "a calculated one from the Alexandria database"}, "ground_state": {"method": "r²SCAN", "program": "dft", "energy_above_hull_meV_per_atom": 48, "magnetic_order": "antiferromagnetic"}, "notes_on_the_results": {"notes": ["Under pressure the cell has a strain that costs next to nothing, so no slope is given.", "Its elastic constants didn't settle whether the structure is mechanically stable, and these results are for it with its symmetry kept."]}, "run_times": {"this_property": ["r²SCAN relaxation in a fixed cell, 5 runs (40 atoms, 120 k-points, spin-polarised): from 5.5 min (8 steps) to 7.9 min (12 steps) on 16 vCPUs (AMD EPYC), summing to 35 min."]}}